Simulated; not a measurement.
{"formula": "BiFeO3", "space_group": "R3c", "property": "relaxed structure and ground state", "method": {"name": "B3LYP", "program": "dft", "in_general": "The crystal is relaxed with density functional theory in a plane-wave PAW code, using B3LYP, a hybrid functional that was fitted to molecules, with a fifth of exact exchange, with spin. DFT starts from a learned potential's guess (PET-MAD or PET-OMat) where that lies near the starting structure, and from the starting structure too where the guess goes far. A few collinear magnetic orders are tried wherever a moment survives, and the relaxation keeps the starting symmetry unless such an order lowers it. All this is at 0 K, for perfectly ordered crystals, without zero-point energy, spin–orbit coupling, a Hubbard U or long-range dispersion forces. Here r²SCAN relaxes each crystal first and searches its magnetic orders. B3LYP then relaxes it again on a coarser k-mesh, and its energy is corrected to the usual mesh by the change that r²SCAN shows between the two. In HSE06, where we tested it, that leaves an error of about 2 meV per atom in an insulator, and up to 20 in a metal. Where both functionals give a crystal no moments and a gap of over 0.15 eV, and r²SCAN shows that the coarser mesh displaces its structure, that is corrected in the same way.", "caveats": ["Spin–orbit coupling, which is left out, may narrow this gap. In our tests on 266 insulators with bismuth, pooled over methods from PBE and r²SCAN to hybrids and G₀W₀, it took 0.45 eV off the gap in the median, and up to 1.7."]}, "values": {"volume_Å3_per_atom": 13.11, "density_g_per_cm3": 7.92, "formation_energy_eV_per_atom": -1.449, "band_gap_eV": 3.64, "least_direct_gap_eV": 3.68, "magnetic_order": "antiferromagnetic", "net_spin_moment_μB_per_formula_unit": 0.0, "largest_atomic_spin_moment_μB": 3.85}, "structure": {"cell": {"a": 5.641, "c": 14.278}, "sites": [["Bi", "6a", 0, 0, 0], ["Fe", "6a", 0, 0, 0.2172], ["O", "18b", 0.1118, 0.3499, 0.2773]], "relaxed_in": "B3LYP", "starting_structure": "a measured one from the Crystallography Open Database", "before_relaxation": {"space_group": "R3c", "cell": {"a": 5.579, "c": 13.869}, "sites": [["Bi", "6a", 0, 0, 0], ["Fe", "6a", 0, 0, 0.2202], ["O", "18b", 0.1136, 0.3514, 0.2852]]}}, "measured": ["Measured at 298 K: a = 5.579 Å and c = 13.869 Å (Palewicz et al., Acta Crystallographica B, 2007; COD 2102909). The relaxed volume is 5.2% larger. In the measured cell, the relaxed fractional coordinates put every atom within 0.08 Å of its measured place."], "notes_on_the_results": {"notes": ["Relaxed BiFeO₃: space group R3c, 10 atoms in the primitive cell, 13.11 Å³ per atom, 7.92 g/cm³", "Neighbours: Bi has 6 O (3 at 2.24 and 3 at 2.59 Å). Fe has 6 O (3 at 1.95 and 3 at 2.20 Å) [FeO₆ octahedron, uneven bonds, angles 77 to 102°]. O has 2 Fe at 1.95 and 2.20 Å and 2 Bi at 2.24 and 2.59 Å. The shortest Bi–Fe distance is 3.10 Å.", "Formation energy: −1.449 eV per atom, from rhombohedral Bi (space group R-3m), ferromagnetic bcc Fe (space group Im-3m) and O₂ molecules.", "Magnetism: antiferromagnetic, with no net moment. Spins are opposed in all of the Fe–Fe pairs at 4.03 Å and in none at 5.64 Å. The spins form alternating (001) layers, 2.4 Å apart. The pairs that O bridges at over 140° are Fe–O–Fe at 4.03 Å (153°), all opposed. The moments within atomic spheres, whose radii are about 0.4 of each atom's shortest bond and so grow with it, are Fe ±3.85, O ±0.09 μB. r²SCAN searched the magnetic orders from seven collinear starts, and its best with opposed spins was then relaxed in B3LYP, as were parallel spins. In B3LYP it lies 187 meV per Fe below them. In r²SCAN itself, the best order with opposed spins lies 280 meV per Fe below parallel spins.", "r²SCAN had relaxed the crystal to 12.45 Å³ per atom.", "Band gap (B3LYP): 3.64 eV, indirect, from a point near k = (0.25, 0, 1) to the zone-boundary point k = (0, 0, 1.5). The least direct gap is 3.68 eV, at the zone-boundary point k = (0, 0, 1.5). Spin–orbit coupling, which is left out, may narrow this gap. In our tests on 266 insulators with bismuth, pooled over methods from PBE and r²SCAN to hybrids and G₀W₀, it took 0.45 eV off the gap in the median, and up to 1.7. On this structure r²SCAN's gap is 2.01 eV, and direct. Here k is in the reciprocal axes of the conventional cell."]}, "run_times": {"this_calculation": ["r²SCAN single point, 11 runs: from 5 s (10 atoms, 98 k-points, light settings) to 26 s (10 atoms, 400 k-points, spin-polarised) on 4 vCPUs (Intel Xeon), summing to 2.5 min.", "r²SCAN single point, 5 runs (spin-polarised): from 6 s to 32 s (both of those: 20 atoms, 64 k-points, light settings) on 16 vCPUs, summing to 82 s.", "r²SCAN relaxation (10 atoms, 196 k-points, spin-polarised, 8 steps): 12 s on 16 vCPUs (Intel Xeon).", "r²SCAN relaxation (10 atoms, 4×4×4 k-mesh, spin-polarised, 7 steps): 19 s on 4 vCPUs (Intel Xeon).", "B3LYP single point, 2 runs (10 atoms, 50 k-points, spin-polarised): 19 to 20 s each on 16 vCPUs (Intel Xeon).", "PBEsol+U single point, 2 runs (10 atoms, spin-polarised): 4 s (3×3×3 k-mesh) and 4 s (25 k-points) on 4 vCPUs (Intel Xeon).", "B3LYP single point, 2 runs (10 atoms, 50 k-points, spin-polarised): 32 to 38 s each on 16 vCPUs.", "B3LYP relaxation, 2 runs (10 atoms, 50 k-points, spin-polarised): 63 s (6 steps) and 72 s (7 steps) on 16 vCPUs (Intel Xeon).", "r²SCAN single point with band energies, 3 runs (10 atoms, 7×7×7 k-mesh, spin-polarised): from 10 s (bands at 38 k-points) to 28 s (bands at 89 k-points) on 16 vCPUs, summing to 61 s.", "B3LYP single point with band energies (10 atoms, 4×4×4 k-mesh, bands at 3 k-points, spin-polarised): 78 s on 16 vCPUs (Intel Xeon).", "Together these used 2.3 vCPU-hours."]}}